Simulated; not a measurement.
{"material": "amorphous SiO₂/largely crystalline HfO₂ with an oxide layer of 75% Ga and 25% Sc", "family": "dipole layers between amorphous silica and largely crystalline hafnia", "design": {"dopant": "Sc", "codopant": "Ga", "share": 75}, "added_cations_1e14_per_cm2": {"Ga": 5.44, "Sc": 1.81}, "method": "Learned potentials made this structure. NEP89 quenched the two films, and PET-MAD relaxed them, and then, with every mass set to 25 u, melted the middle of the stack at 5000 K, held it at 3200 K for 4.5 ps, cooled it to 1400 K in 9 ps and then to 100 K, and relaxed it. r²SCAN at 500 eV (PAW, Γ point, dipole correction) then relaxed it for up to 12 steps, towards 0.12 eV/Å. Atoms tagged 0 stayed where the potentials put them, and those tagged 2 moved as one body. The undoped stacks' and crystalline oxides' values were calculated beforehand in the DFT code, with the same PAW files. A threshold shift is the vacuum step of a blank, which is the same stack with a layer of HfO₂, less this stack's.", "check_against_measurements": "This method missed its check: for six elements, differences between mean shifts were 0.32 V off, where 0.25 was allowed and predicting no change gives 0.44. That supports a large change's direction, and not its size. The other quantities are unchecked. No measured shift was compared for Ga. Measured with Sc alone, in other stacks: −0.05 V for a whole film of its oxide, with fixed charge taken out (Adachi et al., ECS Transactions 11(4), 157, 2007).", "limits": "There is no silicon channel, gate metal or fixed charge, and the layer was put at the interface by hand. The potentials have no explicit long-range electrostatics. PET-MAD's energies favour large dipoles more than r²SCAN's do, so it probably exaggerates differences between layers. The slab's free faces can set its gap. The melt's height is fixed by an assumed volume for each oxide, which the added thickness mostly repeats.", "note": "This is one small glass. Its step scatters from glass to glass by 0.6 to 1.2 V, depending on the layer, so only the mean of many is a prediction. A state's shares are as the DFT code divides it among the atoms, and another division would give other shares.", "zero_of_the_shifts": "The blank only adds HfO₂ to HfO₂, which should shift nothing, yet its vacuum step lies 0.26 ± 0.05 V from that of the stack with no layer, for an unknown cause. So the zero of these shifts is unsure by about that much, and those from the blank were mostly more negative than the measured ones.", "threshold_shift_of_all_cells_V": {"mean": 0.043, "standard_error": 0.068, "cells": 127, "mean_from_the_stack_with_no_layer": 0.308}, "r2SCAN": {"vacuum_step_hafnia_less_silica_eV": -2.89, "slab_gap_eV": 3.516, "highest_filled_state_shares": {"O": 0.95, "Si": 0.04, "Hf": 0.0, "Sc": 0.01, "Ga": 0.0}, "lowest_empty_state_shares": {"O": 0.39, "Si": 0.0, "Hf": 0.6, "Sc": 0.0, "Ga": 0.0}, "threshold_shift_V": 1.429, "largest_force_left_eV_per_angstrom": 0.071, "dopants": {"Ga": {"effective_coordination_number": 4.11, "oxygen_bond_angstrom": 1.852, "share_of_its_oxygens_on_Si": 0.35, "share_of_its_oxygens_on_Hf": 0.65}, "Sc": {"effective_coordination_number": 3.91, "oxygen_bond_angstrom": 2.012, "share_of_its_oxygens_on_Si": 0.88, "share_of_its_oxygens_on_Hf": 0.12}}, "Si_O_Si_bridges": 40, "oxygens_on_one_Si": 16, "O_O_bonds": 0}, "structure_from_the_learned_potentials": {"cell_angstrom": [10.5, 10.5, 29.0], "elements": "O Si O O O O O O O O O O O Si Si Si O O Si Si O O O O Si Si O Si Si O Si O Si O O O O Si O Si Si O O O Si O O O O O Si O O O O O O O Si O Si O Si O O Si Si Si Si O O O Hf O O Hf Hf O O O O O O O O O O O O Hf O O O Hf O Hf O O O O O O Hf O Hf O O Hf Hf Hf O O Hf O O O Hf Hf O O O O Hf O Hf Hf O Hf O Hf O Hf O O Hf Hf O O O Hf O O O Hf Sc O Ga Ga Sc Ga O O O Ga Ga O O O Ga O O O O O", "tags": "01100111000100001100110111110001100100111000001010010110000111100011001111121122222111212221111211212221112211212222112211212122112221122211121211111111111111111111", "positions_angstrom": [[9.02, 7.674, 6.288], [7.859, 8.303, 12.298], [3.046, 4.752, 9.946], [6.569, 7.898, 8.898], [5.704, 0.952, 7.94], [3.567, 9.706, 12.483], [6.903, 5.113, 12.766], [2.748, 1.849, 9.789], [7.184, 9.766, 6.35], [5.627, 4.313, 5.722], [6.888, 3.154, 7.607], [1.317, 3.351, 11.298], [9.786, 10.264, 6.248], [10.114, 6.482, 6.626], [3.222, 9.884, 6.568], [6.782, 3.162, 5.979], [0.256, 8.274, 15.398], [9.171, 8.792, 17.976], [4.653, 4.762, 6.988], [9.652, 3.538, 6.263], [5.628, 6.031, 10.573], [3.002, 7.486, 10.937], [3.261, 10.345, 8.12], [5.965, 2.54, 9.994], [5.819, 6.174, 12.166], [2.362, 6.271, 10.027], [1.919, 9.851, 10.439], [1.615, 8.434, 14.519], [9.175, 4.836, 8.885], [6.327, 1.685, 5.488], [5.993, 0.391, 6.416], [7.1, 10.347, 10.276], [3.604, 10.367, 13.992], [0.166, 2.249, 6.121], [3.303, 5.57, 6.563], [10.183, 4.709, 12.768], [5.41, 5.811, 7.954], [2.508, 6.942, 6.98], [8.32, 2.198, 13.108], [4.432, 2.509, 13.27], [7.631, 9.008, 9.564], [2.224, 7.022, 8.573], [3.272, 8.268, 6.488], [9.987, 6.098, 8.218], [8.67, 9.215, 6.779], [1.891, 0.118, 5.947], [8.375, 8.182, 10.781], [4.352, 3.371, 7.824], [5.703, 1.637, 12.879], [10.084, 5.055, 5.816], [0.534, 0.724, 6.65], [9.588, 4.221, 10.294], [1.067, 7.062, 6.269], [3.368, 1.477, 13.948], [4.396, 5.998, 12.894], [8.748, 9.251, 8.4], [8.274, 3.358, 5.407], [9.363, 3.619, 7.846], [5.638, 2.512, 8.413], [3.789, 3.22, 11.961], [8.432, 2.253, 14.682], [6.358, 7.684, 12.48], [0.28, 4.572, 11.312], [4.597, 10.316, 5.848], [0.81, 0.624, 8.28], [6.348, 6.304, 9.154], [2.798, 3.249, 10.666], [2.462, 8.854, 11.642], [2.168, 0.381, 9.17], [7.698, 5.417, 9.149], [7.83, 9.708, 13.066], [0.949, 5.956, 10.763], [0.309, 7.504, 18.267], [7.75, 0.949, 15.496], [8.844, 1.141, 18.178], [1.946, 0.787, 23.16], [2.212, 10.11, 19.434], [7.376, 6.321, 19.454], [3.695, 7.186, 23.592], [3.695, 9.993, 23.533], [7.194, 9.995, 23.54], [7.197, 1.936, 23.591], [3.696, 4.744, 23.538], [5.839, 2.231, 17.193], [6.924, 3.723, 19.959], [3.497, 6.069, 19.333], [8.936, 4.79, 21.584], [0.54, 0.766, 19.225], [8.945, 7.512, 21.777], [8.945, 0.79, 23.163], [5.444, 10.038, 21.579], [0.142, 3.53, 19.934], [1.27, 3.229, 17.576], [5.504, 9.709, 19.344], [2.103, 8.638, 17.93], [1.946, 6.038, 23.165], [6.904, 5.696, 16.721], [0.295, 8.817, 19.918], [8.935, 10.039, 21.579], [7.698, 8.141, 15.683], [7.194, 4.746, 23.546], [5.445, 4.79, 21.584], [5.447, 0.788, 23.164], [4.92, 9.895, 14.763], [5.528, 5.592, 19.637], [4.266, 5.651, 16.198], [3.696, 1.934, 23.59], [0.196, 3.374, 22.065], [5.736, 4.092, 16.23], [1.893, 4.688, 19.312], [1.943, 4.786, 21.582], [7.327, 8.916, 19.897], [3.698, 8.624, 22.062], [1.946, 2.259, 21.773], [5.446, 7.511, 21.779], [1.943, 10.034, 21.578], [3.421, 7.045, 17.496], [8.957, 5.037, 19.484], [0.194, 9.994, 23.53], [0.197, 7.186, 23.59], [3.738, 8.84, 20.014], [9.196, 6.361, 17.663], [0.196, 8.623, 22.061], [3.91, 0.719, 19.048], [7.196, 3.379, 22.068], [9.146, 10.103, 19.459], [7.197, 7.188, 23.593], [3.696, 3.375, 22.064], [0.251, 6.063, 19.705], [3.346, 5.485, 14.441], [0.198, 1.935, 23.59], [8.944, 6.04, 23.168], [5.448, 2.262, 21.779], [4.675, 3.68, 14.47], [7.382, 7.659, 17.665], [5.447, 6.039, 23.169], [8.946, 2.263, 21.777], [0.195, 4.744, 23.536], [2.289, 9.863, 14.831], [5.263, 2.46, 19.177], [3.556, 3.432, 19.963], [1.946, 7.508, 21.775], [1.689, 6.0, 17.634], [7.195, 8.628, 22.065], [6.992, 1.51, 11.415], [8.872, 7.276, 13.108], [10.304, 2.351, 18.429], [9.222, 7.492, 14.914], [6.831, 9.784, 14.761], [0.888, 3.364, 15.772], [6.485, 9.707, 17.451], [9.905, 2.459, 15.407], [6.551, 0.947, 19.425], [8.56, 4.857, 16.468], [7.206, 0.963, 17.327], [1.871, 4.254, 14.659], [9.293, 5.631, 15.013], [7.568, 3.529, 15.392], [8.608, 5.337, 13.239], [1.439, 8.347, 12.874], [9.043, 3.792, 17.906], [2.629, 7.284, 15.137], [5.157, 4.318, 18.193], [5.349, 7.512, 18.291]]}, "structure_after_r2SCAN": {"cell_angstrom": [10.5, 10.5, 29.0], "elements": "O Si O O O O O O O O O O O Si Si Si O O Si Si O O O O Si Si O Si Si O Si O Si O O O O Si O Si Si O O O Si O O O O O Si O O O O O O O Si O Si O Si O O Si Si Si Si O O O Hf O O Hf Hf O O O O O O O O O O O O Hf O O O Hf O Hf O O O O O O Hf O Hf O O Hf Hf Hf O O Hf O O O Hf Hf O O O O Hf O Hf Hf O Hf O Hf O Hf O O Hf Hf O O O Hf O O O Hf Sc O Ga Ga Sc Ga O O O Ga Ga O O O Ga O O O O O", "tags": "01100111000100001100110111110001100100111000001010010110000111100011001111121122222111212221111211212221112211212222112211212122112221122211121211111111111111111111", "positions_angstrom": [[9.02, 7.674, 6.288], [7.921, 8.273, 12.224], [3.02, 4.741, 9.895], [6.569, 7.898, 8.898], [5.704, 0.952, 7.94], [3.455, 9.631, 12.47], [6.876, 5.112, 12.701], [2.782, 1.824, 9.738], [7.184, 9.766, 6.35], [5.627, 4.313, 5.722], [6.888, 3.154, 7.607], [1.302, 3.27, 11.203], [9.786, 10.264, 6.248], [10.114, 6.482, 6.626], [3.222, 9.884, 6.568], [6.782, 3.162, 5.979], [0.129, 8.148, 15.36], [8.951, 8.733, 17.686], [4.653, 4.762, 6.988], [9.652, 3.538, 6.263], [5.601, 6.066, 10.556], [2.931, 7.452, 10.948], [3.261, 10.345, 8.12], [5.931, 2.559, 9.993], [5.818, 6.209, 12.136], [2.329, 6.248, 10.006], [1.861, 9.844, 10.414], [1.459, 8.395, 14.435], [9.175, 4.836, 8.885], [6.327, 1.685, 5.488], [5.993, 0.391, 6.416], [7.07, 10.307, 10.266], [3.442, 10.323, 13.952], [0.166, 2.249, 6.121], [3.303, 5.57, 6.563], [10.182, 4.563, 12.74], [5.41, 5.811, 7.954], [2.508, 6.942, 6.98], [8.217, 2.169, 12.904], [4.327, 2.412, 13.158], [7.625, 8.995, 9.535], [2.224, 7.022, 8.573], [3.272, 8.268, 6.488], [9.987, 6.098, 8.218], [8.67, 9.215, 6.779], [1.891, 0.118, 5.947], [8.406, 8.153, 10.712], [4.352, 3.371, 7.824], [5.587, 1.5, 12.83], [10.084, 5.055, 5.816], [0.534, 0.724, 6.65], [9.545, 4.198, 10.293], [1.067, 7.062, 6.269], [3.218, 1.431, 13.846], [4.399, 6.058, 12.86], [8.748, 9.251, 8.4], [8.274, 3.358, 5.407], [9.363, 3.619, 7.846], [5.638, 2.512, 8.413], [3.765, 3.196, 11.867], [8.28, 2.162, 14.482], [6.393, 7.712, 12.471], [0.273, 4.487, 11.277], [4.597, 10.316, 5.848], [0.81, 0.624, 8.28], [6.348, 6.304, 9.154], [2.786, 3.23, 10.573], [2.352, 8.822, 11.6], [2.168, 0.381, 9.17], [7.698, 5.417, 9.149], [7.937, 9.648, 13.032], [0.936, 5.887, 10.771], [0.1, 7.443, 17.948], [7.588, 0.851, 15.251], [8.612, 1.087, 17.924], [1.692, 0.688, 22.853], [1.977, 10.027, 19.126], [7.143, 6.225, 19.213], [3.441, 7.087, 23.284], [3.441, 9.894, 23.225], [6.94, 9.896, 23.233], [6.943, 1.837, 23.283], [3.442, 4.645, 23.23], [5.633, 2.129, 16.918], [6.66, 3.614, 19.665], [3.274, 5.971, 19.056], [8.682, 4.691, 21.277], [0.312, 0.681, 18.911], [8.69, 7.412, 21.469], [8.691, 0.69, 22.855], [5.19, 9.939, 21.272], [-0.091, 3.44, 19.65], [1.072, 3.171, 17.31], [5.26, 9.61, 19.034], [1.883, 8.574, 17.647], [1.692, 5.939, 22.857], [6.704, 5.598, 16.529], [0.059, 8.739, 19.621], [8.68, 9.94, 21.271], [7.519, 8.013, 15.455], [6.939, 4.647, 23.238], [5.19, 4.691, 21.276], [5.193, 0.69, 22.857], [4.741, 9.845, 14.742], [5.297, 5.478, 19.338], [4.098, 5.579, 15.991], [3.441, 1.835, 23.283], [-0.058, 3.276, 21.757], [5.559, 4.005, 16.011], [1.668, 4.606, 18.996], [1.689, 4.687, 21.275], [7.085, 8.809, 19.598], [3.443, 8.525, 21.754], [1.692, 2.16, 21.466], [5.192, 7.412, 21.472], [1.689, 9.936, 21.27], [3.207, 6.983, 17.223], [8.755, 4.985, 19.206], [-0.061, 9.894, 23.223], [-0.058, 7.087, 23.283], [3.488, 8.745, 19.715], [8.965, 6.299, 17.426], [-0.058, 8.524, 21.753], [3.674, 0.618, 18.739], [6.942, 3.28, 21.76], [8.912, 10.026, 19.156], [6.943, 7.088, 23.286], [3.442, 3.276, 21.757], [0.048, 5.987, 19.405], [3.212, 5.436, 14.243], [-0.057, 1.836, 23.282], [8.69, 5.941, 22.86], [5.194, 2.162, 21.471], [4.533, 3.627, 14.293], [7.166, 7.579, 17.436], [5.193, 5.94, 22.861], [8.692, 2.164, 21.469], [-0.06, 4.645, 23.228], [2.105, 9.832, 14.774], [5.009, 2.344, 18.888], [3.301, 3.322, 19.671], [1.692, 7.41, 21.468], [1.477, 5.929, 17.339], [6.941, 8.529, 21.757], [6.922, 1.477, 11.35], [8.914, 7.184, 12.972], [10.092, 2.274, 18.128], [9.095, 7.404, 14.791], [6.656, 9.662, 14.543], [0.725, 3.299, 15.493], [6.295, 9.618, 17.171], [9.756, 2.35, 15.202], [6.31, 0.84, 19.141], [8.353, 4.768, 16.239], [6.991, 0.875, 17.053], [1.77, 4.168, 14.431], [9.211, 5.543, 14.877], [7.408, 3.433, 15.178], [8.604, 5.253, 13.082], [1.274, 8.338, 12.801], [8.839, 3.713, 17.659], [2.504, 7.243, 14.992], [4.879, 4.19, 17.923], [5.124, 7.442, 18.022]]}, "run_times": ["melt and quench of 2 cells with the learned potential PET-MAD, 64 runs (164 atoms): 2,055 to 5,384 s each on 4 vCPUs (AMD EPYC, Intel Xeon).", "r²SCAN relaxation, 128 runs (164 atoms): 103 to 858 s each on 16 vCPUs (AMD EPYC, Intel Xeon).", "HSE06 single point, 4 runs (164 atoms): 388 to 704 s each on 16 vCPUs (AMD EPYC, Intel Xeon)."]}